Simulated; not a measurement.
{"formula": "Ag5Cl5F2", "space_group": "C2/m", "property": "band gap", "method": {"name": "HSE06, without phonons or spin–orbit coupling", "program": "dft", "known_error": "In our tests HSE06 left no gap in two magnets that are measured to have one of about 1 eV or more."}, "notes": ["The calculation keeps the crystal's symmetry, so it could miss a gap that needs orbitals or charges to order, or atoms to pair.", "The remaining notes are on the crystal's structure and ground state.", "Without a U, r²SCAN can turn an insulating oxide or halide with moments into a metal.", "r²SCAN can give a metal moments that are too large, or that the real one lacks, and can choose the wrong order."], "values": {"band_gap_eV": 0.0, "sizes_of_the_largest_moments_within_atomic_spheres_μB": {"Ag": 0.43, "Cl": 0.23}}, "structure": {"cell": {"a": 12.761, "b": 3.653, "c": 10.675, "beta": 85.82}, "sites": [["Ag", "2a", 0, 0, 0], ["Ag", "4i", 0.118, 0, 0.6028], ["Ag", "4i", 0.3754, 0, 0.7462], ["Cl", "2d", 0, 0.5, 0.5], ["Cl", "4i", 0.2501, 0, 0.3388], ["Cl", "4i", 0.3665, 0, 1.0043], ["F", "4i", 0.0173, 0, 0.2348]], "relaxed_in": "r²SCAN", "starting_structure": "a calculated one from the Alexandria database"}, "ground_state": {"method": "r²SCAN", "program": "dft", "energy_above_hull_meV_per_atom": 21, "band_gap_eV": 0.0, "magnetic_order": "antiferromagnetic"}, "run_times": {"this_property": ["HSE06 single point with band energies, 2 runs (24 atoms, 36 k-points, bands at 10 k-points, spin-polarised): 81 to 83 s each on 32 vCPUs (AMD EPYC).", "PBEsol+U single point, 2 runs (24 atoms, 6 k-points, spin-polarised): 8 to 13 s each on 4 vCPUs.", "PBEsol+U search for the lowest filling of the orbitals (24 atoms, 6 k-points, spin-polarised, light settings): 27 s on 4 vCPUs (AMD EPYC 9R45).", "Together these used 91 vCPU-minutes."]}}